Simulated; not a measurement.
{"formula": "Na3U2PuS6", "space_group": "C2/m", "property": "band gap", "method": {"name": "HSE06, without phonons or spin–orbit coupling", "program": "dft", "known_error": "We have no test on such magnets, and in our tests on four magnetic dioxides of actinides HSE06 missed the measured gap by 0.3 eV on average."}, "notes": ["The least direct gap is taken within one spin.", "HSE06 with spin–orbit coupling isn't set up here for magnets.", "Spin–orbit coupling, which is left out, splits a partly filled f shell, and may change this gap markedly.", "Coordinates of k are in the reciprocal axes of the conventional cell.", "The remaining notes are on the crystal's structure and ground state.", "A partly filled 5f shell has several states in r²SCAN, and a calculation can end in one that is up to 0.1 eV per atom above the lowest, with another gap and another ranking of the magnetic orders.", "The ground state's moments on uranium and plutonium are the spins alone, without the orbital moments that spin–orbit coupling brings. The real moments on uranium and plutonium, and their order, may be quite different, or they may vanish.", "r²SCAN puts the filled 5f levels of uranium and plutonium too high and the empty ones too low, which can close a gap, and then makes its magnetic order unreliable.", "r²SCAN can give a metal moments that are too large, or that the real one lacks, and can choose the wrong order."], "caution": "Some of these results are doubtful; see the notes after them.", "structure": {"cell": {"a": 7.046, "b": 12.185, "c": 7.077, "beta": 109.47}, "sites": [["Na", "2a", 0, 0, 0], ["Na", "4g", 0, 0.3341, 0], ["U", "4h", 0, 0.1666, 0.5], ["Pu", "2d", 0, 0.5, 0.5], ["S", "4i", 0.2424, 0, 0.7341], ["S", "8j", 0.2448, 0.3323, 0.7341]], "relaxed_in": "r²SCAN", "starting_structure": "a calculated one from the Alexandria database"}, "values": {"band_gap_eV": 0.42, "gap_type": "indirect", "valence_top_at": "zone-boundary point k = (0, 1, 0.5)", "conduction_bottom_at": "zone-boundary point k = (0, 1, 0)", "least_direct_gap_eV": 0.46, "least_direct_gap_at": "zone-boundary point k = (0, 1, 0)", "band_gap_with_spin_orbit_eV": null}, "ground_state": {"method": "r²SCAN", "program": "dft", "energy_above_hull_meV_per_atom": 0, "band_gap_eV": 0.0, "band_gap_with_spin_orbit_eV": 0.0, "magnetic_order": "ferromagnetic", "kind_of_order_is_decided_in_this_method": false}, "notes_on_the_results": {"notes": ["Both edges belong to the majority spin.", "HSE06's state is the lower of two that were found with the d or f orbitals filled differently, by 2 meV per atom.", "The remaining notes are on the crystal's structure and ground state.", "The magnetic order is undecided, since the lowest states are too close to rank with confidence.", "The gap depends on the order: in r²SCAN and on the same k-points, another state, with opposed spins and no net moment, has a gap of 0.26 eV.", "The ground state's bands, in r²SCAN, touch or overlap only slightly, and that functional can close a real gap.", "Spin–orbit coupling takes the ground state's density of states at the Fermi level from 0.17 to 0.20 per eV per atom."]}, "run_times": {"this_property": ["HSE06 single point with band energies (12 atoms, 63 k-points, bands at 11 k-points, spin-polarised): 65 min on 16 vCPUs (Intel Xeon).", "HSE06 single point with band energies, 2 runs (12 atoms, 63 k-points, spin-polarised): 6.7 min (bands at 7 k-points) and 8.0 min (bands at 11 k-points) on 32 vCPUs.", "PBEsol+U single point, 2 runs (12 atoms, 8 k-points, spin-polarised): 23 to 67 s each on 4 vCPUs (Intel Xeon).", "PBEsol+U search for the lowest filling of the orbitals (12 atoms, 8 k-points, spin-polarised, light settings): 2.1 min on 4 vCPUs (Intel Xeon).", "Together these used 25 vCPU-hours."]}}